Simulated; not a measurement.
{"formula": "K3PuCl6", "space_group": "R-3", "property": "Bader charges", "method": {"name": "r²SCAN+U (U = 1 eV on Pu), with Bader's analysis of the density", "program": "our DFT code", "known_error": "In our tests on over 100 crystals, our DFT code's and VASP's mean charges of an element differed by 0.01 e in the median, and by about 0.3 e at most, in perchlorates, where our DFT code's match a calculation with all the electrons."}, "notes": ["A Bader charge is not an oxidation state: in a salt it's usually smaller, and in an alloy it also counts how the atoms share the space.", "Our own script averages the atoms' charges, and gives any maximum of the density on a bond between two like atoms of a non-metal or metalloid to those atoms.", "The values leave out spin–orbit coupling.", "The remaining notes are on the crystal's structure and ground state.", "With spin–orbit coupling a gap in r²SCAN+U is usually too narrow, so it needn't be nearer the real one than the gap without.", "r²SCAN+U can choose the wrong magnetic order, or give one to a crystal that really has none."], "caution": "The crystal's structure or ground state is in some doubt; see the notes after the results.", "structure": {"cell": {"a": 12.7, "c": 15.079}, "sites": [["K", "18f", 0.0467, 0.2709, 0.2041], ["Pu", "3a", 0, 0, 0], ["Pu", "3b", 0, 0, 0.5], ["Cl", "18f", 0.0221, 0.1928, 0.4029], ["Cl", "18f", 0.0303, 0.1844, 0.8902]], "relaxed_in": "r²SCAN+U (U = 1 eV on Pu)", "starting_structure": "a calculated one from the Alexandria database"}, "values": {"mean_charges_e": {"K": 0.87, "Pu": 2.07, "Cl": -0.78}, "mean_basin_volumes_Å3": {"K": 22.0, "Pu": 20.6, "Cl": 37.2}}, "ground_state": {"method": "r²SCAN+U", "program": "our DFT code", "energy_above_hull_meV_per_atom": 27, "magnetic_order": "ferromagnetic", "kind_of_order_is_decided_in_this_method": false}, "notes_on_the_results": {"notes": ["The basins leave out 12% of the cell, where the density is under 0.001 electrons per bohr³.", "The remaining notes are on the crystal's structure and ground state.", "The ground state's moments on plutonium are the spins alone, without the orbital moments that spin–orbit coupling brings. The real moments on plutonium, and their order, may be quite different, or they may vanish.", "The magnetic order is undecided, since the lowest states are too close to rank with confidence. The spins lie 7.5 Å or more apart and hardly couple, so they would be paramagnetic at all but the lowest temperatures.", "An order of the f orbitals strains the crystal by up to 0.3% and shifts atoms by up to 0.02 Å, which is averaged out in the structure that is given."]}, "run_times": {"this_property": ["Our DFT code, r²SCAN+U single point with Bader charges (20 atoms, 72 k-points, spin-polarised): 3.4 min on 16 vCPUs (Intel Xeon)."]}}